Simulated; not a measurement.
{"formula": "Li3VO4", "space_group": "Pmn2_1", "property": "dielectric response", "method": {"name": "r²SCAN perturbation theory, at 0 K", "program": "dft", "known_error": "In our tests against measurements, in r²SCAN, electronic permittivities under 5, in transition metals' compounds, were typically 10% off (4 crystals), and static ones under 20 were 4% off (85, mostly measured at room temperature)."}, "notes": ["The indices and the reflectance, at normal incidence, hold well below the gap and above the vibrations, and the polarisability is by Clausius and Mossotti's relation. A single permittivity is a mean over directions, and the single index and the reflectance follow from the mean electronic permittivity. The principal indices are listed lowest first, and the birefringence is their spread.", "Tensors have x along a and y in the plane of a and b, and a Born tensor is that of the atom at its site's listed position, with a row for each direction of the field. An element's sites are numbered in the structure's order.", "The listed frequencies are harmonic, at Γ and transverse, with each degenerate set given once. Stability away from Γ wasn't calculated.", "The static permittivity is for a cell that keeps its shape, so it leaves out any part from a piezoelectric strain.", "The remaining notes are on the crystal's structure and ground state.", "In a chromate or an alkali metal's vanadate, the gap in r²SCAN can be too wide, as four were by 15 to 23% in our tests."], "values": {"static_permittivity": 6.51, "electronic_permittivity": 3.06, "ionic_permittivity": 3.45, "refractive_index": 1.75, "principal_refractive_indices": [1.723, 1.755, 1.773], "birefringence": 0.049, "reflectance_below_the_gap": 0.074, "electronic_polarisability_Å3_per_formula_unit": 8.15, "static_permittivity_tensor": [[6.3, 0, 0], [0, 5.98, 0], [0, 0, 7.27]], "electronic_permittivity_tensor": [[3.08, 0, 0], [0, 2.97, 0], [0, 0, 3.14]], "born_charges_e": [{"site": "Li1", "mean": 1.1, "tensor": [[1.34, 0, 0], [0, 0.84, 0.06], [0, -0.28, 1.13]]}, {"site": "Li2", "mean": 1.11, "tensor": [[0.97, -0.17, -0.16], [0.18, 1.24, 0.03], [0.22, -0.15, 1.11]]}, {"site": "V", "mean": 3.23, "tensor": [[3.32, 0, 0], [0, 2.93, -0.01], [0, 0.06, 3.45]]}, {"site": "O1", "mean": -1.58, "tensor": [[-1.03, 0, 0], [0, -2.47, -0.49], [0, -0.52, -1.25]]}, {"site": "O2", "mean": -1.61, "tensor": [[-0.98, 0, 0], [0, -0.85, 0], [0, -0.03, -3.01]]}, {"site": "O3", "mean": -1.68, "tensor": [[-2.3, 0.83, -0.51], [0.56, -1.47, 0.25], [-0.51, 0.23, -1.26]]}], "infrared_active_frequencies_cm-1": [162, 172, 223, 242, 246, 298, 323, 328, 345, 359, 361, 376, 379, 396, 397, 406, 413, 419, 430, 433, 433, 453, 456, 464, 469, 478, 482, 513, 796, 801, 809, 825, 842, 842, 852], "permittivity_that_each_adds": [0.0, 0.0, 0.0, 0.0, 0.0, 0.01, 0.01, 0.01, 0.01, 0.14, 0.45, 0.0, 0.01, 0.5, 0.02, 0.26, 0.0, 0.03, 0.09, 0.19, 0.06, 0.25, 0.0, 0.53, 0.04, 0.07, 0.05, 0.0, 0.28, 0.24, 0.02, 0.0, 0.15, 0.0, 0.03], "other_optical_frequencies_cm-1": [145, 188, 252, 302, 369, 410, 451, 455, 471, 850], "highest_polar_longitudinal_frequency_cm-1": 940}, "measured": ["Measured: highest zone-centre phonon 884 cm⁻¹ (powder, infrared absorption).", "Measured: static permittivity 6.65 (powder, microwave dielectric measurement)."], "structure": {"cell": {"a": 6.286, "b": 5.413, "c": 4.923}, "sites": [["Li", "2a", 0, 0.1675, 0], ["Li", "4b", 0.2475, 0.3322, 0.4996], ["V", "2a", 0, 0.8303, 0.4907], ["O", "2a", 0, 0.1313, 0.5988], ["O", "2a", 0, 0.8274, 0.1436], ["O", "4b", 0.2247, 0.6802, 0.6005]], "relaxed_in": "r²SCAN", "starting_structure": "a measured one from the Crystallography Open Database"}, "ground_state": {"method": "r²SCAN", "program": "dft", "energy_above_hull_meV_per_atom": 0, "magnetic_order": "none"}, "notes_on_the_results": {"notes": ["Of the 3.45 that the ions add to the mean permittivity, 0.53 comes from the vibration at 464 cm⁻¹ (kinetic energy 77% Li and 22% O), 0.50 from that at 396 cm⁻¹ (58% O and 34% Li) and 0.45 from that at 361 cm⁻¹ (65% Li, 21% V and 15% O). The lowest vibration that adds 0.1 or more is at 359 cm⁻¹ (48% Li, 31% O and 22% V), and adds 0.14. The polar vibrations' mean frequency, weighted by what each adds and taken over inverse squares, is 449 cm⁻¹.", "The lowest optical vibration's kinetic energy is 49% O and 43% V, and the highest one's 89% O."]}, "run_times": {"this_property": ["r²SCAN DFPT Γ-point phonons, permittivity and Born charges with their ground state (16 atoms, 72 k-points, further k-points of its own for the field's response): 19 s on 16 vCPUs (AMD EPYC)."]}}